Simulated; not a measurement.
{"formula": "CaLa4S5", "space_group": "I4/m", "property": "band gap", "method": {"name": "HSE06, without phonons or spin–orbit coupling", "program": "dft", "known_error": "In our tests HSE06 closed several narrow gaps, of up to 0.3 eV, and an optical one of 0.75 eV. A zero can also be false where the real crystal has a lower symmetry."}, "notes": ["The calculation keeps the crystal's symmetry, so it could miss a gap that needs orbitals or charges to order, or atoms to pair."], "values": {"band_gap_eV": 0.0}, "structure": {"cell": {"a": 9.219, "c": 5.833}, "sites": [["Ca", "2a", 0, 0, 0], ["La", "8h", 0.1988, 0.4013, 0], ["S", "2b", 0, 0, 0.5], ["S", "8h", 0.0978, 0.7085, 0]], "relaxed_in": "r²SCAN+rVV10", "starting_structure": "a calculated one from the Alexandria database"}, "ground_state": {"method": "r²SCAN+rVV10", "program": "dft", "energy_above_hull_meV_per_atom": 30, "band_gap_eV": 0.0, "magnetic_order": "none"}, "run_times": {"this_property": ["HSE06 single point with band energies (10 atoms, 81 k-points, bands at 6 k-points): 28 s on 16 vCPUs (AMD EPYC)."]}}